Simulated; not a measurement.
{"formula": "Cs2NaLi2I5", "space_group": "C2/m", "property": "lattice thermal conductivity", "of": {"temperature_K": 600}, "method": {"name": "the phonons' Boltzmann equation with three-phonon, four-phonon and isotope scattering, and wave-like tunnelling between branches, on forces from r²SCAN+rVV10", "program": "The DFT code, phono3py 4.13 and FourPhonon 1.3, with our own scripts for the force constants", "known_error": "In our tests near 300 K, some in PBEsol, crystals that were too anharmonic for this method or had imaginary modes came out at 0.3 to 4 times the measured value."}, "notes": ["The crystal is taken as perfectly ordered, and any mixing of its elements on one kind of site, as in a solid solution, would usually lower the conductivity, and greatly if their masses differ widely.", "An element's sites are numbered in the order in which the structure lists them.", "Wavevectors q are in the reciprocal axes of the conventional cell.", "The values leave out spin–orbit coupling.", "The remaining notes are on the crystal's structure and ground state.", "The gap of a halide in r²SCAN+rVV10 is typically 25 to 35% too narrow, by our tests.", "With spin–orbit coupling a gap in r²SCAN+rVV10 is usually too narrow, so it needn't be nearer the real one than the gap without."], "caution": "Some of these results are doubtful; see the notes after them.", "values": {"conductivity_W_per_m_K": null}, "structure": {"cell": {"a": 16.602, "b": 4.737, "c": 11.039, "beta": 116.12}, "sites": [["Cs", "4i", 0.185, 0, 0.7231], ["Na", "2a", 0, 0, 0], ["Li", "4i", 0.4487, 0, 0.7031], ["I", "2d", 0, 0.5, 0.5], ["I", "4i", 0.1438, 0, 0.3174], ["I", "4i", 0.3929, 0, 0.0653]], "relaxed_in": "r²SCAN+rVV10", "starting_structure": "a calculated one, made by putting other elements into a structure from the Materials Project or the Crystallography Open Database and relaxing it with the learned potential PET-OMat"}, "ground_state": {"method": "r²SCAN+rVV10", "program": "dft", "energy_above_hull_meV_per_atom": 0, "magnetic_order": "none"}, "notes_on_the_results": {"notes": ["The conductivity isn't settled, since in displacements as large as thermal motion's at 600 K the cubic forces are 47.0% of the harmonic ones, and we trust force constants of the lattice at rest only up to 30%. The fitted force constants give no imaginary phonon.", "Its phonons' widths are on average 15.7% of their frequencies, counting none as over 100%, where we trust this perturbation theory only up to 8%. Without four-phonon scattering, whose calculated rates are unsure once they are so high, the mean width would be 5.2%. The solution itself came to 0.30 W/(m K), as a mean over directions. That and the figures below may be far off, and count as no values. In our tests, crystals that were too anharmonic mostly came out at 0.4 to 0.9 times their measured conductivities, but CuI at 4 times. The force constants were fitted to the forces in 142 randomly displaced supercells, with Born charges found by perturbation theory with r²SCAN.", "By direction, the solution came to 0.30 W/(m K) along a, 0.32 along b and 0.26 along c, and its principal values are 0.26, 0.31 and 0.32. The lowest lies along c.", "The heat capacity is 1.05 MJ/(m³ K). In displacements as large as classical thermal motion's, the cubic forces are 47% of the harmonic ones. The strongest bonds set that figure, which says little of a loosely held atom. Over all the modes, most of which carry little heat, the phonons' widths are on average 15.7% of their frequencies, and would be 5.2% without four-phonon scattering. Four-phonon collisions make 30% of the scattering of those that carry the heat.", "Half of the heat is carried by phonons below 24 cm⁻¹, and nine tenths below 57, in a spectrum that reaches 315 and whose widest gap runs from 147 to 259. Half is carried by free paths of over 3.1 nm, in modes that hold 1.9% of the heat capacity. Half is carried by phonons that are faster than 1.1 km/s, and half by those that live longer than 2.6 ps. These medians follow whichever modes still carry the heat, so more scattering can raise them.", "By frequency, in steps of 10 cm⁻¹ from zero, the shares of the heat are 12, 29, 21, 14, 7, 9 and 4%, with 4% above 70. By branch, counted from the lowest at each wavevector, the first 6 carry 26, 20, 20, 6, 4 and 2%, and the other 24 together 22%.", "These are the 8 modes with the largest shares of the heat on this mesh of 1,050 wavevectors, each with its number of equivalent wavevectors, its frequency, speed and lifetime, and their joint share: branch 1 at q = (1/5, 1/15, 0), ×4, 7 cm⁻¹, 1.2 km/s, 38 ps, 1.8%; branch 3 at q = (1/5, 0, 0), ×2, 10 cm⁻¹, 2.3 km/s, 17 ps, 1.8%; branch 3 at q = (0, 1/15, 0), ×2, 11 cm⁻¹, 2.3 km/s, 14 ps, 1.8%; branch 3 at q = (1/5, 0, −1/7), ×2, 12 cm⁻¹, 2.3 km/s, 15 ps, 1.7%; branch 1 at q = (1/5, 1/15, −1/7), ×4, 7 cm⁻¹, 1.1 km/s, 34 ps, 1.6%; branch 2 at q = (0, 0, 1/7), ×2, 7 cm⁻¹, 1.4 km/s, 28 ps, 1.2%; branch 3 at q = (0, 1/15, 1/7), ×4, 16 cm⁻¹, 2.2 km/s, 6.4 ps, 1.2%; branch 3 at q = (1/5, 1/15, 0), ×4, 17 cm⁻¹, 2.5 km/s, 5.2 ps, 1.2%. The modes nearest Γ also stand for the longer waves that the mesh misses, so their shares, and those of the lowest frequencies, depend on the mesh. The four-phonon rates are sampled at random, so the lifetime and share of a mode that is scattered mostly that way can be far off.", "It would be 40% higher without four-phonon scattering, the same with one isotope of each element, and 1% lower by relaxation times, which treat every collision as resisting the flow. Tunnelling between modes gives 41% of it, or 0.12 W/(m K), which is left out of the shares of the heat above. Our own correction for the longest sound waves, which phono3py's mesh samples poorly, gives 6% of the conductivity. In grains of 100 nm, whose walls scatter every phonon, it is 0.28 W/(m K), or 93% as much. That includes 0.12 W/(m K) of tunnelling, which was calculated again with the walls' scattering added to the modes' widths. Of the heat in those grains, tunnelling aside, half is carried below 25 cm⁻¹ and nine tenths below 58, and the lowest three branches carry 63%. With tunnelling, the conductivity within such a grain is 0.29 W/(m K) along a, 0.31 along b and 0.24 along c. Tunnelling isn't calculated again for the mean values without four-phonon scattering and with one isotope of each element, but is held at 0.12 W/(m K).", "By the fitted force constants, the lowest optical mode at Γ is 34 cm⁻¹, with 77% of its kinetic energy on I (36% on I2 and 22% on I1) and 21% on Cs; and the lowest mode of the waves that double the cell, at q = (0, 0, 1/2), is 20 cm⁻¹, moving the atoms mostly along b, with 57% of its kinetic energy on I (26% on I1 and 24% on I2) and 42% on Cs. Under 40 cm⁻¹ the fit can be off by tens of cm⁻¹, and can hide a weak instability. A mode can be low because its atoms are heavy, so these shares needn't show which atom is held most loosely.", "At 600 K its phonons are strongly damped. Heat then also shifts their frequencies, which is left out, and can change the value by a third or more.", "A separate calculation of its harmonic spectrum, by frozen waves, found no imaginary mode at its own wavevectors."]}, "run_times": {"this_property": ["Drawing of randomly displaced supercells: 1 s on 4 vCPUs (AMD EPYC).", "r²SCAN+rVV10 single point, 120 runs: from 6 s (50 atoms, 2 k-points) to 40 s (40 atoms, 4 k-points) on 16 vCPUs, summing to 31 min.", "r²SCAN+rVV10 single point, 26 runs: from 11 s (30 atoms, 2 k-points) to 24 s (40 atoms, 2 k-points) on 4 vCPUs (Intel Xeon), summing to 7.3 min.", "r²SCAN DFPT permittivity and Born charges with their ground state (10 atoms, 30 k-points, further k-points of its own for the field's response): 16 s on 16 vCPUs (Intel Xeon).", "phono3py and FourPhonon, phonon Boltzmann transport with three-phonon scattering and randomly sampled four-phonon processes, after a fit of force constants to given forces (10 atoms, 1,050 three-phonon q-points): 6.1 min on 16 vCPUs (AMD EPYC).", "Together these used 10 vCPU-hours."]}}